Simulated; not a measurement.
{"formula": "LaIrSbO6", "space_group": "P312", "property": "piezoelectric response", "method": {"name": "PBEsol+U (U = 2.5 eV on Ir), from the Berry phases and stresses of strained cells, the Born charges and the vibrations at Γ, at 0 K, in its magnetic order and averaged over that order's domains", "program": "dft", "known_error": "In our tests of r²SCAN on three crystals like wurtzite, d₃₃ was 2 to 20% from the measured one, and a soft crystal's coefficients, or those whose electrons' and atoms' parts largely cancel, can be much further off; none of those tests was on a magnet or was in PBEsol+U."}, "notes": ["The coefficients are the independent ones of one structural domain, in Voigt's notation, with x along a and y in the plane of a and b. e is for a held strain, and d for a free crystal. Both change sign in the inverted crystal.", "The values leave out spin–orbit coupling.", "The remaining notes are on the crystal's structure and ground state.", "The magnetic orders were compared without spin–orbit coupling, which is strong on Ir, and can change which is lowest.", "r²SCAN can choose the wrong magnetic order, or give one to a crystal that really has none."], "caution": "The crystal's structure or ground state is in some doubt; see the notes after the results.", "values": {"largest_longitudinal_e_C_per_m2": 0.28, "largest_longitudinal_d_pC_per_N": 3.4, "largest_shear_d_pC_per_N": 7.6, "size_of_hydrostatic_d_pC_per_N": 0.0, "largest_longitudinal_g_mV_m_per_N": 22.9, "largest_thickness_coupling_k2_percent": 0.2, "largest_shear_thickness_coupling_k2_percent": 1.4, "largest_clamped_film_e31f_C_per_m2": 0.5, "largest_harvesting_figure_GPa": 1.7, "e_C_per_m2": {"e14": 0.14, "e22": -0.28}, "d_pC_per_N": {"d14": 5.0, "d22": -3.4}, "elastic_constants_GPa": {"C11": 246, "C12": 137, "C13": 103, "C33": 157, "C44": 55.4, "C15": 19.2}}, "structure": {"cell": {"a": 5.294, "c": 5.181}, "sites": [["La", "1a", 0, 0, 0], ["Ir", "1d", "1/3", "2/3", 0.5], ["Sb", "1f", "2/3", "1/3", 0.5], ["O", "6l", -0.0009, 0.3649, 0.2903]], "relaxed_in": "r²SCAN", "starting_structure": "a calculated one, made by putting other elements into a structure from the Materials Project or the Crystallography Open Database and relaxing it with the learned potential PET-OMat"}, "ground_state": {"method": "r²SCAN", "program": "dft", "energy_above_hull_meV_per_atom": 61, "magnetic_order": "ferromagnetic", "kind_of_order_is_decided_in_this_method": false}, "notes_on_the_results": {"notes": ["In r²SCAN the gap is under 0.3 eV, so the crystal was relaxed again in PBEsol+U, with a U of 2.5 eV on Ir. These results are for that crystal, and the structure that is given is the one from which it began. The new cell is 1.0% smaller, and its gap on the k-mesh is 0.55 eV. Part of any difference from a crystal whose values are in another functional is then the functional's.", "The longitudinal e is largest in size along the lattice's [1 −1 0], at −0.28 C/m². Of that, +0.04 comes from the electrons with the atoms held, and −0.32 from the atoms' shifts, to which the vibration at 121 cm⁻¹ (74% La and 14% Ir, by kinetic energy) gives −0.24.", "A plate's most nearly longitudinal thickness vibration has a coupling k² of up to 0.2%, with the plate's normal along the lattice's [1 −1 0]. Along it, the static permittivity with the cell held is 16.5, and the stiffness against stretching is 246 GPa. A shear thickness vibration's k² is up to 1.4%, with the normal along (x, y, z) = (0.92, 0.00, 0.40). Its motion is along (x, y, z) = (0.00, 1.00, 0.00), with an e of 0.28 C/m² in size and a stiffness at zero field of 40.6 GPa. The static permittivity along that normal is 16.0.", "In a film that its substrate holds in the plane, the transverse coefficient e₃₁,f, which is the charge on its faces for a stretch in the plane, is up to 0.50 C/m² in size, with the film's normal along the lattice's [1 −1 0]. With that normal, e₃₁,f is +0.50 C/m² for a stretch along (x, y, z) = (0.46, 0.80, 0.39), against +0.05 for one across that. Of the +0.50, −0.17 comes from the electrons with the atoms held, and +0.67 from the atoms' shifts, to which the vibration at 482 cm⁻¹ (88% O, by kinetic energy) gives +0.46. The harvesting figure e₃₁,f²/ε is up to 1.7 GPa, with the normal along the lattice's [1 −1 0], where the film's relative permittivity is 16.5.", "In size, the largest longitudinal d is 3.4 pC/N, along the lattice's [1 −1 0]. The largest voltage coefficient g of a plate with electrodes on its faces, which is d over the free crystal's permittivity, both along its normal, is 22.9 mV m/N, along the lattice's [1 −1 0]. The largest shear coefficient of any cut is 7.6 pC/N in size, with the field along (x, y, z) = (0.95, 0.00, 0.31), and the shear in a plane that contains the field. The crystal isn't polar, so an equal pressure on all sides gives no polarisation.", "The remaining notes are on the crystal's structure and ground state.", "The magnetic order is undecided, since the lowest states are too close to rank with confidence.", "A distortion to a lower symmetry strains the crystal by up to 1.3% and shifts atoms by up to 0.04 Å, which is averaged out in the structure that is given.", "Without a U, the gap in r²SCAN of a compound with moments on an open d shell can be several times too narrow."]}, "run_times": {"this_property": ["PBEsol+U single point, 5 runs (9 atoms, spin-polarised): from 9 s (48 k-points, light settings) to 56 s (384 k-points) on 4 vCPUs (Intel Xeon), summing to 1.7 min.", "PBEsol+U search for the lowest filling of the orbitals, 2 runs (9 atoms, 3×3×3 k-mesh, spin-polarised, light settings): 10 to 46 s each on 4 vCPUs (Intel Xeon).", "PBEsol+U relaxation, 2 runs (9 atoms, spin-polarised): 22 s (300 k-points, 2 steps) and 27 s (144 k-points, 10 steps) on 16 vCPUs (Intel Xeon).", "PBEsol+U single point with band energies (9 atoms, 300 k-points, bands at 272 k-points, spin-polarised): 27 s on 16 vCPUs (Intel Xeon).", "PBEsol+U single point with band energies (9 atoms, 300 k-points, bands at 20 k-points, spin-polarised): 40 s on 4 vCPUs (Intel Xeon).", "PBEsol+U DFPT Γ-point phonons, permittivity and Born charges with their ground state (9 atoms, 300 k-points, further k-points of its own for the field's response, spin-polarised): 2.8 min on 16 vCPUs (Intel Xeon).", "PBEsol+U single point with Berry-phase polarisation, 9 runs (9 atoms, 9×9×9 k-mesh, spin-polarised): 26 to 62 s each on 16 vCPUs, summing to 6.3 min.", "Together these used 3.0 vCPU-hours."]}}